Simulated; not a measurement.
{"formula": "Sr6ZrO8", "space_group": "Fm-3m", "property": "point defect", "of": {"defect": "F on O's site", "site": ["O", "24e", 0.211, 0, 0]}, "method": {"name": "r²SCAN supercell at one k-point, searched from several starting structures in PBEsol, corrected for its size, and set against HSE06's band edges", "program": "VASP 6.6.1, with our DFT code for the band edges and the permittivity, and pydefect 0.10.1 for the correction", "known_error": "Twenty donors' levels were 0.15 eV from measured ones on average, but the seven deeper than 0.1 eV were 0.4 off and the worst 1.4; formation energies were 0.5 eV off for Schottky and Frenkel pairs, nearly all in halides, and a like calculation of neutral oxygen vacancies was 0.8 eV off."}, "notes": ["The remaining notes are on the crystal's structure and ground state.", "The gap in r²SCAN is typically 20 to 30% too narrow, by our tests."], "caution": "Some of these results are doubtful; see the notes after them.", "structure": {"cell": {"a": 10.145}, "sites": [["Sr", "24d", 0, 0.25, 0.25], ["Zr", "4a", 0, 0, 0], ["O", "8c", 0.25, 0.25, 0.25], ["O", "24e", 0.211, 0, 0]], "relaxed_in": "r²SCAN", "starting_structure": "a calculated one from the Alexandria database"}, "values": {"host_band_gap_eV": 5.3, "stable_charges": [1, 0], "further_charges_may_be_stable": true, "transition_levels": [{"charges": "+1/0", "above_valence_band_eV": 4.91, "below_conduction_band_eV": 0.39, "kind": "electron localised at the defect"}], "formation_energy_with_fermi_level_at_valence_band_top_eV": {"+1": -3.76, "0": 1.15}, "formation_energy_with_fermi_level_in_mid_gap_eV": -1.11, "growth_for_these_energies": {"favours_the_defect": "most", "chemical_potentials_from_elements_at_0_K_eV": {"F": -6.36, "O": -5.95}, "in_equilibrium_with": ["the phases into which the crystal would decompose, in its place", "elemental Sr", "solid SrO from the Materials Project", "solid SrF₂ from the Materials Project"]}, "unpaired_electrons": {"+1": 0, "0": 1}, "capture_of_a_carrier": {"charge_before": 0, "captures": "hole", "zero_phonon_line_eV": 4.91, "relaxation_energy_eV": 1.0, "mean_phonon_energy_meV": 58, "huang_rhys_factor": 17.2, "classical_barrier_to_nonradiative_capture_eV": 3.8, "emission_peak_if_radiative_eV": 3.91, "emission_width_at_300_K_eV": 0.63}}, "ground_state": {"method": "r²SCAN", "program": "our DFT code", "energy_above_hull_meV_per_atom": 19, "magnetic_order": "none"}, "notes_on_the_results": {"notes": ["Charges from +1 to −1 were calculated, in a supercell of 60 atoms whose images lie 10.1 Å apart. There, at one mean-value k-point, away from Γ, VASP relaxed eleven defect structures with PBEsol, and then, with r²SCAN, the best at each charge that the defect held. A relaxation stops, often at its first step in the second functional, once it is predicted to gain under 4 meV more in the first or 8 meV in the second, and that gain is counted. One that runs out of steps may have up to 50 meV left. The size correction (after Kumagai and Oba) uses a static permittivity of 13.7. Of two sites it is on the one that is lowest at a charge of +1, by 0.34 eV in PBEsol. Its other charges were started only there, and on another site its levels may differ.", "Aligned by the mean electrostatic potential, HSE06's valence-band top lies 0.74 eV below r²SCAN's, and its conduction-band bottom 0.24 eV above r²SCAN's, whose gap is 4.32 eV with the supercell's settings. Unless it is said below, a deep level stays put while those edges move, so its depth changes by that edge's shift.", "At the level (+1/0) the electron is localised on a single Zr (one with 1 F and 5 O neighbours). Its energy is taken from the orbital that it fills, in the distorted cell with that orbital empty, since r²SCAN would spread it out, and moves with the conduction-band bottom from r²SCAN to HSE06. It isn't known whether the defect can turn negative, since no starting structure put a second electron into the first one's distortion.", "At a charge of +1, it has 1 Zr at 2.42 Å and 4 Sr at 2.64 Å, where O had 1 Zr at 2.14 Å and 4 Sr at 2.57 Å. At a charge of 0 the defect has the localised electron. 69% of its orbital is on one Zr. The Zr's 5 bonds to O, of 2.01 to 2.11 Å, lengthen by between 0.00 and 0.14 Å, and its bond to F, of 2.42 Å, lengthens by 0.08 Å.", "These energies put the crystal 19 meV per atom above its competing phases of other formulas, which is within the functional's error, so it is taken as level with them, which narrows the chemical potentials' range or fixes them.", "At a charge of 0 the defect can capture a hole from the valence-band top, which frees 4.91 eV. The atoms then move, by 1.7 amu^½ Å in mass-weighted distance, and give 1.00 eV to phonons, so the emission peaks at 3.91 eV. Of that relaxation, 0.40 eV is the correction for the cell's size, mostly for the ions' polarisation beyond it. The motion and its forces are only those within the cell. By the forces that set off that motion, the phonons' mean energy is 58 meV, and so the Huang–Rhys factor is 17. That makes the band 0.57 eV wide at half its height in the cold, and 0.63 eV at 300 K. The two states' parabolas cross 3.8 eV up, which is the classical barrier to capture without light. Any error in HSE06's gap passes into these energies. Stiff modes rule the phonons' mean energy, so the Huang–Rhys factor is a lower bound. The hole is taken from its band's edge, though by this method it first traps itself in this crystal, by 0.62 eV, which would lower the zero-phonon line by as much. In our tests in GaN, this method's emission peaks were 0.15 to 0.9 eV too low.", "At a charge of −1 the extra electrons spread widely from each of the search's usual starting structures that settled in PBEsol, whose conduction band lies too low. So four distorted starting structures were relaxed again at a k-point where that band lies 0.43 eV higher. None gave a settled structure with those electrons localised in the gap. A DX centre isn't ruled out.", "F₂ and O₂ are taken as no richer than at 1000 K and 1 bar, and all else is at 0 K. With the Fermi level less than 3.76 eV above the valence-band top its energy is below zero, so it would form until it had pushed the Fermi level back. The supercell's shape and volume were held, and the strain around this F reaches its images, so the formation energies may be too high or too low.", "Only the nearest neighbours are listed, so longer bonds may be left out. HSE06 often makes so wide a gap too narrow, by a few tenths of an eV or, in the widest, by over 2 eV, so levels may lie further from one edge or both than is given, and one just inside the true gap may be missed. The edges' error also passes into the formation energies of charged states, and of those with a shallow or localised carrier."]}, "run_times": {"this_property": ["Our DFT code, r²SCAN single point (15 atoms, 4×4×4 k-mesh): 7 s on 4 vCPUs (Intel Xeon 6975P-C).", "Our DFT code, HSE06 single point with band energies (15 atoms, 3×3×3 k-mesh, bands at 1 k-point): 19 s on 16 vCPUs (AMD EPYC).", "Our DFT code, r²SCAN single point with band energies (15 atoms, 4×4×4 k-mesh, bands at 4 k-points): 6 s on 4 vCPUs (Intel Xeon).", "Our DFT code, r²SCAN DFPT Γ-point phonons, permittivity and Born charges with their ground state (15 atoms, 4×4×4 k-mesh, further k-points of its own for the field's response): 73 s on 4 vCPUs (AMD EPYC 9R45).", "pydefect, finite-size charge corrections, 14 runs: 2 s each on 4 vCPUs, summing to 28 s.", "Its runs, timed or not, include those on the perfect crystal, and any on an element, but not those behind its hull of competing phases."]}}